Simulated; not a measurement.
{"step": "Ni(tmeda)Cl* + Al(CH3)3Cl* → Ni(tmeda)(CH3)Cl* + Al(CH3)2Cl*", "abbreviations": {"tmeda": "tetramethylethylenediamine, C6H16N2"}, "face": "Ni₂Al₃(10-11)", "about": "Part of a network of reactions for the thermal atomic layer deposition of Ni2Al3 on itself. The slab was cut from the crystal at rev-vdW-DF2's lattice (a = 4.023, c = 4.895 Å), and is 8.5 Å thick, with its lowest 56% of atoms held and Al outermost. In rev-vdW-DF2 it had the lowest surface energy of 27 endings of 9 low-index faces that aren't polar, each in its smallest cell, at chemical potentials midway between those of the film's equilibria with its two neighbouring solids. In rev-vdW-DF2's tests of this slab with Cl, CO and an adatom, a finer k-mesh than the energies' moved an energy of adsorption by up to 0.01 eV (0.9%), a wider cell (where the site was the same) by 0.01 eV (0.9%), and more held layers by 0.04 eV (2.9%), where the percentages are of those energies' mean size.", "method": "Plane-wave PAW DFT in our DFT code. rev-vdW-DF2 made the structures and vibrations, from starts that learned potentials proposed, and r²SCAN+rVV10, optB88-vdW and RPBE are single points on those structures. optB88-vdW is close kin to rev-vdW-DF2, so their agreement shows little, and RPBE has no dispersion, so it binds large fragments too weakly. A star marks what is adsorbed. Each fragment is alone in its cell on a clean face, where a film that grows is crowded and rough. Energies are electronic, with no zero-point energy unless they say so. The slab is Al96Ni48, with its lowest 80 atoms held, in a cell of 1.93 nm² by 30 Å, with a dipole correction. Its k-mesh is 2×2 shifted for structures and 3×3 for energies, which are extrapolated from a Gaussian smearing of 0.2 eV. Each energy had a search for lower electronic states. rev-vdW-DF2's also tested for a magnet, and the other methods have spin only where it found one. Wavenumbers are with the slab held still, so by the reduced mass the stretch of a bond to one of its atoms is too low, by up to about half where that atom is much the lighter. Reactants and products are each at their lowest found, and apart, from runs that aren't among those timed here. For a metal complex that any cycle doses, a whole silane, H2, O2, O3 and N2O, that is only among the forms in which it lands from the gas. Atoms count as bonded within 1.22 times the sum of their covalent radii plus 0.1 Å, and hollows of different stacking aren't told apart.", "search": "The learned potential PET-MAD began 18 scans and 40 guesses with the bonds half made, and refined the lowest, which it also tried at 24 other places. Another learned potential climbed from 32 copies of the lowest tops. A second search began from a low pose of Ni(tmeda)Cl* that DFT had relaxed. DFT tried 4 of the lowest paths, and a lower one may exist. Moves between sites and conformers are taken to be faster than the step. One calculator jumped between all these structures, which is the likely cause of any warning on its trajectory's energy.", "known_errors": ["Against 15 barriers of small molecules on Ru, Rh, Ir and NiAl, derived from measurements (three are those of functionals that match molecular beams, one of them RPBE), the mean absolute error was 0.41 eV (46% of the mean size) in rev-vdW-DF2, 0.50 (55%) in r²SCAN+rVV10, 0.35 (39%) in optB88-vdW and 0.16 (18%) in RPBE. On average rev-vdW-DF2 put the 7 from the gas 0.56 eV (77%) too low, the 5 splittings on the surface 0.29 eV (31%) too low and the 3 recombinations 0.28 eV (22%) too high. In rev-vdW-DF2, 29 differences between them of over 0.2 eV (0.87 on average) were 58% off, and 86% had the right sign. So rev-vdW-DF2 missed our pass mark (0.2 eV and 25%, with differences under 50% off and 85% right in sign). RPBE met it. Trends between faces are barely tested. No measured case had a halogen, a precursor or a large ligand, or was on Mo or a silicide.", "In all 26 whole reactions that were checked against tabulated enthalpies (of metal halides, carbonyls and RuO₄), all four methods put the way from the gaseous precursor to the film too far uphill, by a mean 1.6 to 1.9 eV a molecule (47% to 57% of the mean size). Their spread doesn't show this error, and how it's shared among the steps is unknown.", "A random 162 steps were searched again on PET-MAD alone, about three times as hard and from another seed. In rev-vdW-DF2 its top was over 0.1 eV lower (about 14% of a typical barrier) in 24, and that much higher in 11. Only 10 of the lower ones were converged saddles that lead to the products, and those were at most 0.5 eV lower.", "As a test of the program alone, VASP made r²SCAN+rVV10 single points on the same structures for 1099 steps of smaller fragments without spin. Its barriers differed from our DFT code's by a mean 0.004 eV (0.6% of their mean size), and by at most 0.03."], "outcome": "The top is a saddle that was converged on DFT's forces, with a negative curvature along its mode. DFT relaxations from its two sides gave the structures before and after it. Those could stop at 0.05 eV/Å, so either may be a shelf and no true minimum.", "top_above_the_reactants_eV": {"rev-vdW-DF2": 1.12, "r²SCAN+rVV10": 1.26, "optB88-vdW": 1.07, "RPBE": 1.49, "range": "0.42 eV, 34% of their mean size (0.19 eV without RPBE)"}, "reaction_energy_eV": {"rev-vdW-DF2": -0.01, "r²SCAN+rVV10": 0.02, "optB88-vdW": 0.01, "RPBE": 0.32, "range": "0.33 eV, of values near zero (0.03 eV without RPBE)", "signs": "too near zero to tell"}, "rates": {"about": "By transition-state theory, at kT/h over the highest in free energy of the top and the two sides, with no tunnelling, diffusion or count of equivalent paths. Where two fragments meet, a constant is per site, and is to be multiplied by both coverages. The adsorbate's atoms vibrate harmonically on a rigid slab, with imaginary modes and those under 50 cm⁻¹ raised to that, which understates the entropy of what is loosely bound.", "°C": [200, 300, 400], "forward": {"rev-vdW-DF2_zero_point_change_to_the_top_eV": -0.03, "rev-vdW-DF2_prefactor_over_the_top_at_300_°C_per_s": "2.5e+12", "log10_rate_constant_per_s": {"rev-vdW-DF2": [0.7, 2.8, 4.2], "r²SCAN+rVV10": [-0.8, 1.5, 3.2], "optB88-vdW": [1.3, 3.2, 4.6], "RPBE": [-3.3, -0.5, 1.4], "range": [4.6, 3.7, 3.2], "range_without_RPBE": [2.1, 1.7, 1.4]}}, "backward": {"rev-vdW-DF2_zero_point_change_to_the_top_eV": 0.01, "rev-vdW-DF2_prefactor_over_the_top_at_300_°C_per_s": "2.8e+13", "log10_rate_constant_per_s": {"rev-vdW-DF2": [1.3, 3.4, 4.9], "r²SCAN+rVV10": [0.0, 2.4, 4.0], "optB88-vdW": [2.0, 4.0, 5.5], "RPBE": [0.9, 3.1, 4.6], "range": [2.0, 1.6, 1.5], "range_without_RPBE": [2.0, 1.6, 1.5]}}}, "in_rev-vdW-DF2": {"apart": {"Ni(tmeda)Cl*": "Ni to 4 Al; N to 1 Al; Cl to 1 Al", "Al(CH3)3Cl*": "C to 1 Al; Cl to 1 Al", "Al(CH3)2Cl*": "Al to 2 Al; C to 1 Al; Cl to 1 Al", "Ni(tmeda)(CH3)Cl*": "Ni to 4 Al; C to 1 Al; N to 1 Al; Cl to 1 Al"}, "along_the_path": {"before": {"eV_against_the_top_on_the_structures_mesh": -1.22, "parting_Al27–C36_Å": 1.99, "forming_Ni1–C36_Å": 5.82, "bonded": "Ni to 4 Al; N to 1 Al; Cl to 1 Al (×2)"}, "top": {"eV_against_the_top_on_the_structures_mesh": 0.0, "parting_Al27–C36_Å": 2.92, "forming_Ni1–C36_Å": 2.84, "bonded": "Ni to 4 Al; N to 1 Al; Cl to 1 Al (×2); C to 1 Al"}, "after": {"eV_against_the_top_on_the_structures_mesh": -0.74, "parting_Al27–C36_Å": 3.36, "forming_Ni1–C36_Å": 2.32, "bonded": "Ni to 4 Al; N to 1 Al; Cl to 1 Al (×2); Al to 1 Al; C to 1 Al"}}, "at_the_top": {"bonds_to_the_slab_Å": {"Ni1–Al(s)": [2.34, 2.41, 2.46, 2.47], "N17–Al(s)": [2.28], "Cl26–Al(s)": [2.35], "C36–Al(s)": [2.14], "Cl40–Al(s)": [2.62]}, "own_bonds_Å": {"Ni1–N6": 2.16, "C2–N6": 1.48, "N6–C7": 1.48, "N6–C11": 1.49, "C11–C14": 1.52, "C14–N17": 1.5, "N17–C18": 1.49, "N17–C22": 1.48, "Ni1–Cl26": 2.41, "Al27–C28": 1.96, "Al27–C32": 1.95, "Al27–Cl40": 2.26}, "bader_charge_e": -2.99, "bader_charges_e": {"Ni1": -1.24, "C2": 0.29, "N6": -0.93, "C7": 0.3, "C11": 0.29, "C14": 0.27, "N17": -1.07, "C18": 0.28, "C22": 0.28, "Cl26": -0.77, "Al27": 2.2, "C28": -0.72, "C32": -0.73, "C36": -0.61, "Cl40": -0.9}, "work_function_eV": {"clean": 3.88, "with_it": 3.06}, "largest_move_of_a_slab_atom_Å": 0.36, "wavenumbers_cm-1": "52i 24 39 56 64 68 77 82 88 91 113 122 125 127 133 135 143 144 149 155 163 175 187 192 204 211 213 233 248 253 285 291 303 317 324 333 346 377 439 442 470 493 518 547 589 625 640 679 691 710 712 784 806 847 960 974 995 1005 1040 1052 1054 1076 1085 1122 1129 1170 1175 1178 1185 1213 1223 1259 1295 1326 1344 1373 1375 1383 1386 1389 1393 1394 1404 1409 1411 1417 1422 1423 1426 1432 1439 1445 1448 1452 1458 2792 2862 2877 2886 2893 2898 2903 2920 2920 2922 2972 2976 2982 2989 2992 2996 2997 3005 3007 3014 3014 3028 3030 3041 3054", "structure_Å": "Ni1 0.00 0.00 1.57; C2 0.03 -2.31 3.38; H3 -1.04 -2.11 3.44; H4 0.23 -2.90 2.47; H5 0.35 -2.90 4.27; N6 0.77 -1.03 3.31; C7 0.52 -0.31 4.57; H8 1.05 0.65 4.59; H9 -0.56 -0.11 4.66; H10 0.85 -0.92 5.44; C11 2.22 -1.35 3.18; H12 2.53 -1.98 4.03; H13 2.34 -1.96 2.26; C14 3.08 -0.09 3.09; H15 3.20 0.34 4.11; H16 2.57 0.65 2.47; N17 4.45 -0.29 2.52; C18 5.23 0.91 2.91; H19 6.25 0.84 2.50; H20 5.27 0.99 4.01; H21 4.76 1.82 2.50; C22 5.10 -1.47 3.14; H23 6.14 -1.52 2.79; H24 5.08 -1.38 4.24; H25 4.60 -2.39 2.83; Cl26 -1.95 1.08 2.49; Al27 0.64 5.11 3.57; C28 2.40 4.98 4.41; H29 2.53 5.79 5.15; H30 2.53 4.02 4.93; H31 3.21 5.08 3.67; C32 -1.13 4.57 4.17; H33 -1.49 5.28 4.94; H34 -1.15 3.56 4.59; H35 -1.87 4.60 3.35; C36 1.09 2.52 2.28; H37 2.08 2.93 2.51; H38 0.71 1.95 3.14; H39 0.35 3.34 2.11; Cl40 0.48 7.12 2.56; Al(s) -1.08 -1.46 -0.01; Al(s) 1.07 1.81 0.27; Al(s) -1.61 1.23 0.16; Al(s) 1.49 -0.83 -0.03; Al(s) 4.52 -0.41 0.24; Al(s) -0.09 7.53 0.03"}}, "notes": ["Whatever has over nine atoms other than H is in a wider cell than the rest. Each energy is taken against its own cell's clean slab."], "run_times": ["a search for a fragment's poses with the learned potential PET-MAD (170 atoms): 2,505 s on 16 vCPUs (Intel Xeon).", "a search for a step's saddles with the learned potential PET-MAD, 2 runs (184 atoms): 6,191 to 7,097 s each on 16 vCPUs (AMD EPYC, Intel Xeon).", "rev-vdW-DF2 search for a saddle and its ends in our DFT code, with the learned potential PET-MAD choosing the steps, 3 runs (184 atoms): 4,271 to 7,099 s each on 16 vCPUs (AMD EPYC, Intel Xeon).", "rev-vdW-DF2 relaxation of a slab in our DFT code (144 atoms): 128 s on 16 vCPUs (Intel Xeon).", "a run of our DFT code that needed more memory, 2 runs (144 to 184 atoms): 215 to 572 s each on 16 vCPUs (AMD EPYC, Intel Xeon).", "rev-vdW-DF2 single point on a slab in our DFT code, with a search for lower electronic states, 2 runs (144 to 184 atoms): 302 to 515 s each on 32 vCPUs (AMD EPYC).", "r²SCAN+rVV10 single point on a slab in our DFT code, with a search for lower electronic states, 2 runs (144 to 184 atoms): 364 to 1,297 s each on 16 vCPUs (Intel Xeon).", "optB88-vdW single point on a slab in our DFT code, with a search for lower electronic states, 2 runs (144 to 184 atoms): 127 to 301 s each on 16 vCPUs (AMD EPYC, Intel Xeon).", "RPBE single point on a slab in our DFT code, with a search for lower electronic states, 2 runs (144 to 184 atoms): 120 to 268 s each on 16 vCPUs (AMD EPYC, Intel Xeon).", "rev-vdW-DF2 single point on a slab in our DFT code, with a search for lower electronic states (144 atoms): 91 s on 16 vCPUs (Intel Xeon).", "searches for saddles and their ends with a learned potential, and not DFT (184 atoms): 47 s on one shared H100.", "rev-vdW-DF2 force constants of an adsorbate by finite differences in our DFT code, 7 runs (184 atoms): 1,350 to 4,869 s each on 16 vCPUs (AMD EPYC, Intel Xeon)."]}